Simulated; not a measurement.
{"formula": "InGa2N3", "space_group": "Cc", "property": "Bader charges", "method": {"name": "r²SCAN, with Bader's analysis of the density", "program": "our DFT code", "known_error": "In our tests on over 100 crystals, our DFT code's and VASP's mean charges of an element differed by 0.01 e in the median, and by about 0.3 e at most, in perchlorates, where our DFT code's match a calculation with all the electrons."}, "notes": ["A Bader charge is not an oxidation state: in a salt it's usually smaller, and in an alloy it also counts how the atoms share the space.", "Our own script averages the atoms' charges, and gives any maximum of the density on a bond between two like atoms of a non-metal or metalloid to those atoms.", "The remaining notes are on the crystal's structure and ground state.", "The gap in r²SCAN is typically 20 to 30% too narrow, by our tests."], "values": {"mean_charges_e": {"In": 1.54, "Ga": 1.63, "N": -1.6}, "mean_basin_volumes_Å3": {"In": 14.6, "Ga": 9.5, "N": 14.1}}, "structure": {"cell": {"a": 5.701, "b": 9.916, "c": 5.679, "beta": 109.04}, "sites": [["In", "4a", 0, 0.0869, 0], ["Ga", "4a", 0.0009, 0.4173, 0.9982], ["Ga", "4a", 0.4985, 0.2455, 0.9978], ["N", "4a", 0.359, 0.4033, 0.1035], ["N", "4a", 0.3635, 0.2354, 0.6303], ["N", "4a", 0.3991, 0.0815, 0.1325]], "relaxed_in": "r²SCAN", "starting_structure": "a calculated one from the Alexandria database"}, "ground_state": {"method": "r²SCAN", "program": "our DFT code", "energy_above_hull_meV_per_atom": 37, "magnetic_order": "none"}, "notes_on_the_results": {"notes": ["The remaining notes are on the crystal's structure and ground state.", "Another structure of this formula, one from the Materials Project in space group Cmc2_1, lies 25 meV per atom below the crystal."]}, "run_times": {"this_property": ["Our DFT code, r²SCAN single point with Bader charges (12 atoms, 294 k-points): 39 s on 4 vCPUs (AMD EPYC)."]}}